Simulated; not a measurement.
{"series": "Knocking F off a surface that it ends, along the normal (class: silica)", "what_changes": "the material, its face and the atom", "about": "These values are gathered from the members' own records, and the series may have further members that aren't given here. A pair of members is compared in the methods that have both. The methods disagree on it if two put it in opposite orders, each by more than any stated margin, and it's otherwise too close to tell if one is within that margin. Signs are counted likewise. A percentage is null where the mean size is within the margin. Agreement between methods doesn't show that they're right.", "quantities": [{"quantity": "the least kick that takes it off, in eV", "methods_and_checks": ["Molecular dynamics in r²SCAN in VASP, on few k-points, with each threshold found to within 3%. Where surfaces are compared, each has one site, chosen for its few bonds to the host, and beside a foreign atom if any is. It needn't be the easiest site. A group's atoms all get the same velocity, and the threshold for a recoil of just one of them could be quite different. A sample was searched again in other functionals. Three thresholds in r²SCAN were checked against electron-beam damage. A threshold's largest part is the energy to free an atom, which was checked by 24 elements' cohesive energies, without zero-point or spin–orbit terms. In r²SCAN those are a mean of 0.36 eV (6%) off, and the differences between elements 0.51 eV (25%), of which 94% have the right sign. The three thresholds meet the marks that were set beforehand, and those differences miss theirs, of 20%. Neither check has a surface of this sort, so it's unchecked."], "members": [{"member": "a rearranged form of amorphous SiO₂ with F: F from atom 94, with 1 bond to Si", "r²SCAN": 8.57}, {"member": "α-cristobalite SiO₂(101) with 4.9 F per nm²: F from atom 100, with 1 bond to Si", "r²SCAN": 8.18}, {"member": "α-quartz SiO₂(0001) with 9.7 F per nm²: F from atom 119, with 1 bond to Si", "r²SCAN": 8.48}]}, {"quantity": "the frozen removal energy, in eV", "methods_and_checks": ["In VASP, on few k-points. The energy to take the kicked atoms far away with every atom frozen, theirs and the slab's, as single points on the r²SCAN structure. The slab and the free atoms are each neutral, and each the lowest that a few starting spins led to. The other methods start from r²SCAN's electronic states, and only rVV10 has long-range dispersion. Nothing relaxes, so it's more than a desorption energy. It can't be measured."], "members": [{"member": "a rearranged form of amorphous SiO₂ with F: F from atom 94, with 1 bond to Si", "r²SCAN": 7.08, "r²SCAN+rVV10": 7.12, "PBEsol": 7.4, "RPBE": 6.75, "HSE06": 6.95}, {"member": "α-cristobalite SiO₂(101) with 4.9 F per nm²: F from atom 100, with 1 bond to Si", "r²SCAN": 7.06, "r²SCAN+rVV10": 7.1, "PBEsol": 7.38, "RPBE": 6.74, "HSE06": 6.93}, {"member": "α-quartz SiO₂(0001) with 9.7 F per nm²: F from atom 119, with 1 bond to Si", "r²SCAN": 7.01, "r²SCAN+rVV10": 7.05, "PBEsol": 7.32, "RPBE": 6.68, "HSE06": 6.87}], "agreement": {"margin": 0.1, "all methods": {"on_each_member's_sign": {"agree": 3, "disagree": 0}, "on_each_pair's_order": {"agree": 0, "disagree": 0, "too_close_to_tell": 3}}, "r²SCAN+rVV10 against r²SCAN": {"on_each_member's_sign": {"agree": 3, "disagree": 0}, "on_each_pair's_order": {"agree": 0, "disagree": 0, "too_close_to_tell": 3}, "mean_difference": 0.04, "mean_absolute_difference_as_percent_of_the_mean_size": 0.6, "mean_absolute_difference_in_changes_between_members_as_percent_of_their_mean_size": null}, "PBEsol against r²SCAN": {"on_each_member's_sign": {"agree": 3, "disagree": 0}, "on_each_pair's_order": {"agree": 0, "disagree": 0, "too_close_to_tell": 3}, "mean_difference": 0.317, "mean_absolute_difference_as_percent_of_the_mean_size": 4.5, "mean_absolute_difference_in_changes_between_members_as_percent_of_their_mean_size": null}, "RPBE against r²SCAN": {"on_each_member's_sign": {"agree": 3, "disagree": 0}, "on_each_pair's_order": {"agree": 0, "disagree": 0, "too_close_to_tell": 3}, "mean_difference": -0.327, "mean_absolute_difference_as_percent_of_the_mean_size": 4.6, "mean_absolute_difference_in_changes_between_members_as_percent_of_their_mean_size": null}, "HSE06 against r²SCAN": {"on_each_member's_sign": {"agree": 3, "disagree": 0}, "on_each_pair's_order": {"agree": 0, "disagree": 0, "too_close_to_tell": 3}, "mean_difference": -0.133, "mean_absolute_difference_as_percent_of_the_mean_size": 1.9, "mean_absolute_difference_in_changes_between_members_as_percent_of_their_mean_size": null}}}]}